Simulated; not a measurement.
{"formula": "BaPt2Sb", "space_group": "R-3m", "property": "relaxed structure and formation energy", "method": {"name": "r²SCAN+rVV10", "program": "our DFT code"}, "notes": ["A learned potential took the relaxation's first steps, and DFT finished it. No distortion of lower symmetry was looked for, except any that an order of spins or orbitals brings, so the crystal may be unstable against one.", "The values with spin–orbit coupling rest on a further run, with no atom moved. All the others leave it out. In our tests on six compounds, our DFT code and VASP differed by 0.01 eV per atom on average in the coupling's effect on the formation energy.", "The hull is built from a list of measured and predicted phases of these elements, in the same method. Most of those were relaxed by a learned potential and then loosely by DFT, which in a few left the potential's cell as it was.", "In our tests the cohesive energies of 22 transition metals missed by 0.4 eV per atom on average, and a compound carries its elements' errors in proportion.", "The states at the Fermi level are averaged over about 0.1 eV.", "The formation energy is relative to bcc Ba, fcc Pt and rhombohedral Sb.", "Our list of phases has no other structure of this formula, so none was compared."], "values": {"formation_energy_eV_per_atom": -0.771, "energy_above_hull_meV_per_atom": 112, "cohesive_energy_eV_per_atom": 5.09, "band_gap_eV": 0.0, "states_at_fermi_level_per_eV_per_atom": 0.4, "unenhanced_sommerfeld_coefficient_mJ_per_K2_per_mol_of_atoms": 0.93, "density_g_per_cm3": 10.67, "volume_Å3_per_atom": 25.26, "magnetic_order": "none", "formation_energy_with_spin_orbit_eV_per_atom": -0.725, "band_gap_with_spin_orbit_eV": 0.0, "states_at_fermi_level_with_spin_orbit_per_eV_per_atom": 0.42, "dimensions_of_bonding": 3, "is_polar": false, "nearest_neighbours_Å": {"Pt–Sb": 2.69, "Ba–Pt": 3.35}, "neighbours": {"Ba": "8 Pt (2 at 3.35 and 6 at 3.47 Å) and 6 Sb at 3.84 Å", "Pt": "3 Sb at 2.69 Å, 3 Pt at 2.85 Å and 4 Ba (1 at 3.35 and 3 at 3.47 Å)", "Sb": "6 Pt at 2.69 Å and 6 Ba at 3.84 Å [icosahedron]"}, "lowest_mixture_of_other_formulas": [{"formula": "BaPt2Sb2", "space_group": "C2/m", "share_of_atoms": 0.625, "formation_energy_eV_per_atom": -0.894, "structure_is_from": "our own calculations"}, {"formula": "BaPt2", "space_group": "Fd-3m", "share_of_atoms": 0.375, "formation_energy_eV_per_atom": -0.863, "structure_is_from": "the Materials Project"}], "energy_above_that_mixture_meV_per_atom": 112}, "structure": {"cell": {"a": 4.566, "c": 16.792}, "sites": [["Ba", "3a", 0, 0, 0], ["Pt", "6c", 0, 0, 0.1992], ["Sb", "3b", 0, 0, 0.5]], "relaxed_in": "r²SCAN+rVV10", "before_relaxation": {"source": "a calculated one from the Alexandria database", "space_group": "R-3m", "cell": {"a": 4.648, "c": 16.971}, "sites": [["Ba", "3a", 0, 0, 0], ["Pt", "6c", 0, 0, 0.198], ["Sb", "3b", 0, 0, 0.5]]}}, "notes_on_the_results": {"notes": ["No lower state came from starting with parallel spins."], "on_the_method": {"known_error": "On compounds with a large volume per atom in our tests, it missed measured formation enthalpies by 0.06 eV per atom and volumes by 1.7% on average. Its competing phases and elements may have used any of our builds. Put on one zero, their energies agreed within 0.13 meV per atom in nine of ten, but about one magnetic run in fifty ended in another state."}}, "run_times": {"relaxation_and_ground_state": ["The learned potential PET-MAD, first guess at the structure, which DFT may not use (4 atoms): 14 s on 4 vCPUs (Intel Xeon).", "Our DFT code, r²SCAN+rVV10 single point, 4 runs (4 atoms): from 3 s (108 k-points, spin-polarised) to 4 s (320 k-points, spin-polarised, light settings) on 4 vCPUs (AMD EPYC), summing to 14 s.", "Our DFT code, r²SCAN+rVV10 relaxation (4 atoms, 432 k-points, 5 steps): 6 s on 4 vCPUs (AMD EPYC).", "Our DFT code, r²SCAN+rVV10 relaxation (4 atoms, 2,560 k-points, 4 steps): 31 s on 16 vCPUs (Intel Xeon).", "Our DFT code, r²SCAN+rVV10 single point with band energies (4 atoms, 500 k-points, bands at 278 k-points): 7 s on 4 vCPUs (AMD EPYC).", "Our DFT code, r²SCAN+rVV10 single point with density of states (4 atoms, 1,600 k-points): 6 s on 16 vCPUs (AMD EPYC).", "Our DFT code, r²SCAN+rVV10+SOC single point with density of states (4 atoms, 1,600 k-points): 28 s on 16 vCPUs (Intel Xeon).", "Together these used 20 vCPU-minutes."]}}